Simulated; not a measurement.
{"formula": "LaYPdCu", "space_group": "F-43m", "property": "Bader charges", "method": {"name": "r²SCAN, with Bader's analysis of the density", "program": "our DFT code", "known_error": "In our tests on over 100 crystals, our DFT code's and VASP's mean charges of an element differed by 0.01 e in the median, and by about 0.3 e at most, in perchlorates, where our DFT code's match a calculation with all the electrons."}, "notes": ["A Bader charge is not an oxidation state: in a salt it's usually smaller, and in an alloy it also counts how the atoms share the space.", "Our own script averages the atoms' charges, and gives any maximum of the density on a bond between two like atoms of a non-metal or metalloid to those atoms.", "Electrons between the atoms, as in an electride, count as an atom's unless the density has a maximum there."], "values": {"mean_charges_e": {"La": 1.29, "Y": 1.57, "Pd": -1.7, "Cu": -1.16}, "mean_basin_volumes_Å3": {"La": 22.4, "Y": 17.1, "Pd": 28.8, "Cu": 23.6}}, "structure": {"cell": {"a": 7.159}, "sites": [["La", "4a", 0, 0, 0], ["Y", "4b", 0.5, 0.5, 0.5], ["Pd", "4c", 0.25, 0.25, 0.25], ["Cu", "4d", 0.75, 0.75, 0.75]], "relaxed_in": "r²SCAN", "starting_structure": "a calculated one from the Alexandria database"}, "ground_state": {"method": "r²SCAN", "program": "our DFT code", "energy_above_hull_meV_per_atom": 82, "magnetic_order": "none"}, "run_times": {"this_property": ["Our DFT code, r²SCAN single point with Bader charges (4 atoms, 13×13×13 k-mesh): 33 s on 4 vCPUs (Intel Xeon)."]}}